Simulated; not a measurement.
{"formula": "Pt3Si", "space_group": "C2/m", "property": "Seebeck coefficient against doping and temperature", "of": {"carriers": "electrons"}, "method": {"name": "Boltzmann equation at a constant relaxation time, on HSE06's bands with spin–orbit coupling, as our own script fitted them to its levels and r²SCAN's", "program": "The DFT code and BoltzTraP2 26.3.1", "known_error": "In our tests on five undoped semimetals at 300 K, it had the wrong sign in two, and missed the measured coefficients by 8 to 79 μV/K, while it gave another, Fe₂VAl, a false gap of about 1 eV. In later tests with the DFT code on ScAs and WSi₂, whose bands overlap by over 1 eV, it had the right signs, and missed their small coefficients by up to 7 μV/K. Our only test on a doped crystal whose bands overlap by over 0.1 eV in r²SCAN was Cu₃SbSe₄, which is really a semiconductor, and there it missed measured coefficients by up to 370 μV/K."}, "notes": ["BoltzTraP2 interpolated the bands from 638 k-points that symmetry leaves distinct, and misses further points near the edges by about 17 meV.", "Each mass is that of one parabolic band with as many electrons and the same conductivity or Seebeck coefficient. Those are of the electrons alone, and count the undoped crystal's own among them.", "The values without an axis are for grains of all orientations side by side. In so low a symmetry the axes are the conductivity's principal ones, which are found anew at each doping and temperature.", "While one sign of carrier conducts, the coefficient depends on how the relaxation time changes with energy, and not on its length. The second set of values has scattering in proportion to the density of states, which in doped crystals missed measurements by more, nearly always falling short, and sometimes had the wrong sign. Among undoped semimetals it had the measured sign in CoSi, NbP, NbAs, TaAs and ScAs, but on r²SCAN's bands not in Fe₂VAl.", "Doping only moves the Fermi level in the static crystal's bands, which is crude at 10²¹ per cm³. Phonon drag and polarons are left out, and whether the crystal can be so doped or so heated isn't calculated."], "caution": "Some of these results are doubtful; see the notes after them.", "values": {"seebeck_coefficient_microvolt_per_K": null}, "structure": {"cell": {"a": 7.685, "b": 7.859, "c": 5.39, "beta": 132.98}, "sites": [["Pt", "4g", 0, 0.1827, 0], ["Pt", "4h", 0, 0.2741, 0.5], ["Pt", "4i", 0.2848, 0, 0.6418], ["Si", "4i", 0.2879, 0, 0.0794]], "relaxed_in": "r²SCAN", "starting_structure": "a calculated one from the Materials Project"}, "ground_state": {"method": "r²SCAN", "program": "dft", "energy_above_hull_meV_per_atom": 72, "magnetic_order": "none"}, "notes_on_the_results": {"notes": ["The interpolation misses further points near the edges by about 17 meV, which is more than our check allows. So the figures are only a guide, and aren't counted as this crystal's values.", "The bands are r²SCAN's, corrected by a fit to HSE06's own levels at 59 k-points. Near the edges the fit misses a point that is left out of it by about 15 meV, on average.", "The bands have an overlap of 0.57 eV, against an overlap of 0.50 eV in r²SCAN with spin–orbit coupling. A narrow gap or an overlap can change much with the method, and these results with it. HSE06 was made self-consistent on a thin k-mesh, which can widen a narrow gap by about 0.05 eV.", "Within 0.3 eV of their bottom, the conduction bands have minima at a point near k = (0.4, 0, −0.25) (2 valleys). Here k is in the reciprocal axes of the conventional cell. Valleys with a barrier of under 15 meV between them count as one.", "If the real crystal has a gap, even HSE06 may leave it too narrow or closed, since the structure was relaxed without one, which can move the bonds that set it.", "The undoped crystal's own electrons and holes change the coefficient by 10 μV/K or more up to 10²¹ per cm³ at 300 K, up to 10²¹ at 600 K and up to 10²¹ at 900 K, and the second set's often at heavier doping and lower temperature too. Those values, of which some even have their sign reversed, hang on the overlap, and on giving electrons and holes the same relaxation time.", "The undoped values hang on the overlap, and the coefficient above all on the assumption that electrons and holes have the same relaxation time. At 300, 600 and 900 K the two sets disagree even in its sign, so the bands alone don't settle it.", "The highest power factor is sought among the dopings of 10¹⁷ to 10²¹ per cm³ that give the coefficient the carriers' own sign, and leave the Fermi level within 0.5 eV of the overlap. At 300, 600 and 900 K it is still rising at one of those limits. At 300, 600 and 900 K its coefficient is under 100 μV/K in size, so the carriers' own conduction of heat would leave a poor thermoelectric."]}, "run_times": {"this_property": ["r²SCAN+SOC single point with band energies, 10 runs (8 atoms, 432 k-points): from 18 s (bands at 10 k-points) to 38 s (bands at 100 k-points) on 16 vCPUs (AMD EPYC), summing to 4.5 min.", "Gaussian-process model of a hybrid's correction to the bands, 4 runs: 1 to 2 s each on 4 vCPUs (AMD EPYC), summing to 6 s.", "HSE06+SOC single point with band energies, 3 runs (8 atoms, 3×3×3 k-mesh, light settings): from 3.8 min (bands at 15 k-points) to 4.9 min (bands at 19 k-points) on 16 vCPUs (AMD EPYC), summing to 13 min.", "BoltzTraP2, band interpolation and Boltzmann transport (8 atoms, 7 bands, 638 irreducible k-points): 8 s on 4 vCPUs (AMD EPYC).", "BoltzTraP2, band interpolation and search for valleys (8 atoms, 7 bands, 638 irreducible k-points): 6 s on 4 vCPUs (AMD EPYC).", "Together these used 4.6 vCPU-hours."]}}